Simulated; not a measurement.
{"formula": "MgCN2", "space_group": "I-42d", "property": "band gap", "method": {"name": "HSE06, without phonons or spin–orbit coupling, but for the values that name the coupling", "program": "dft"}, "notes": ["HSE06's band edges were sought on its k-mesh, at points where the ground state's bands lie at or near their edges, and where its own levels pointed to a narrower gap. So a place that symmetry doesn't fix is usually taken from those bands, and is only rough.", "Coordinates of k are in the reciprocal axes of the conventional cell."], "structure": {"cell": {"a": 8.897, "c": 5.576}, "sites": [["Mg", "8d", 0.0502, 0.25, 0.125], ["C", "8d", 0.5662, 0.25, 0.125], ["N", "16e", 0.0687, 0.6939, 0.4248]], "relaxed_in": "r²SCAN", "starting_structure": "a guess, made by putting other elements into another crystal's structure, and relaxing or resizing it with learned potentials"}, "values": {"band_gap_eV": 5.46, "gap_type": "indirect", "valence_top_at": "near k = (0.14, 0.02, 0.4)", "conduction_bottom_at": "Γ", "least_direct_gap_eV": 5.74, "least_direct_gap_at": "near k = (0.08, 0, 0)", "band_gap_with_spin_orbit_eV": 5.46}, "ground_state": {"method": "r²SCAN", "program": "dft", "energy_above_hull_meV_per_atom": 94, "band_gap_eV": 4.61, "magnetic_order": "none"}, "notes_on_the_results": {"notes": ["Spin–orbit coupling doesn't change the gap in r²SCAN on this structure, and so is taken not to change HSE06's.", "The remaining notes are on the crystal's structure and ground state.", "The crystal lies 94 meV per atom above another structure of this formula, one from the Materials Project in space group R-3m."], "on_the_method": {"known_error": "In our tests on crystals other than halides to which it gave 4 to 6 eV, HSE06 missed 14 measured band gaps by 0.4 eV on average, nearly always too narrow, and 28 edges of absorption by as much, either way."}}, "run_times": {"this_property": ["HSE06 single point with band energies (16 atoms, 45 k-points, bands at 6 k-points): 28 s on 16 vCPUs (AMD EPYC).", "r²SCAN+SOC single point with band energies (16 atoms, 45 k-points, with a search for the band edges over many further k-points): 28 s on 16 vCPUs (AMD EPYC).", "Together these used 15 vCPU-minutes.", "Of these, the runs added for a study of the band edges with spin–orbit coupling (methods run: r²SCAN+SOC) used 7.5 vCPU-minutes.", "A calculation may also rest on runs that weren't added for it."]}}